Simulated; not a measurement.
{"series": "Core levels of the products of the adsorption of MeSH on bare silicides and aluminides", "what_changes": "the compound", "about": "These values are gathered from the members' own records, and the series may have further members that aren't given here. A pair of members is compared in the methods that have both. The methods disagree on it if two put it in opposite orders, each by more than any stated margin, and it's otherwise too close to tell if one is within that margin. Signs are counted likewise. A percentage is null where the mean size is within the margin. Agreement between methods doesn't show that they're right.", "quantities": [{"quantity": "S 2p3/2 binding energy from the Fermi level, in eV", "methods_and_checks": ["Plane-wave PAW DFT in VASP 6.6.1, as the difference of total energies with and without a core hole, corrected on a surface for the hole's periodic images. Each functional takes the same structure, which r²SCAN+rVV10 in our DFT code relaxed, mostly from a learned potential's proposal. Each element's binding energies are tied to one measured line, so the functionals' agreement on their size shows little, and it's their changes between members that test them. The runs have a frozen core, and on our test molecules r²SCAN's 2p shifts of Al, Si, P and S were on average 6 to 7% larger than all-electron PySCF's, by up to 0.6 eV, and some metals' were off by as large a share or more. A small shift whose initial- and final-state parts nearly cancel can be off by a larger one. A member with unlike atoms of an element gives the sort that its note names. Unless the quantity names an element, that atom can be of another element from one member to the next, as the one that binds comes first. Outside metals each face has its own zero, its vacuum level, so a change of binding energy between faces includes that of their potentials, and spectra wouldn't show it as it stands. Members can differ in their site and coverage, and their own records have the known errors."], "members": [{"member": "bare NiSi(010), in the setting Pnma, whose b is the shortest axis", "note": "2p3/2 of S in CH3S, bonded to C, and to 2 Si of the surface; its sort is unchecked against measurements", "r²SCAN": 162.88, "RPBE": 162.86, "PBEsol": 162.9}, {"member": "bare RuAl(110)", "note": "2p3/2 of S in CH3S, bonded to C, and to 2 Ru of the surface; its sort is unchecked against measurements", "r²SCAN": 162.32, "RPBE": 162.37, "PBEsol": 162.44}], "agreement": {"margin": 0.1, "all methods": {"on_each_member's_sign": {"agree": 2, "disagree": 0}, "on_each_pair's_order": {"agree": 1, "disagree": 0}}, "RPBE against r²SCAN": {"on_each_member's_sign": {"agree": 2, "disagree": 0}, "on_each_pair's_order": {"agree": 1, "disagree": 0}, "mean_difference": 0.015, "mean_absolute_difference_as_percent_of_the_mean_size": 0.0, "mean_absolute_difference_in_changes_between_members_as_percent_of_their_mean_size": 12.5}, "PBEsol against r²SCAN": {"on_each_member's_sign": {"agree": 2, "disagree": 0}, "on_each_pair's_order": {"agree": 1, "disagree": 0}, "mean_difference": 0.07, "mean_absolute_difference_as_percent_of_the_mean_size": 0.0, "mean_absolute_difference_in_changes_between_members_as_percent_of_their_mean_size": 17.9}}}, {"quantity": "shift from free MeSH's S bonded to H and C, in eV", "methods_and_checks": ["Plane-wave PAW DFT in VASP 6.6.1, as the difference of total energies with and without a core hole, corrected on a surface for the hole's periodic images. Each functional takes the same structure, which r²SCAN+rVV10 in our DFT code relaxed, mostly from a learned potential's proposal. Each element's binding energies are tied to one measured line, so the functionals' agreement on their size shows little, and it's their changes between members that test them. The runs have a frozen core, and on our test molecules r²SCAN's 2p shifts of Al, Si, P and S were on average 6 to 7% larger than all-electron PySCF's, by up to 0.6 eV, and some metals' were off by as large a share or more. A small shift whose initial- and final-state parts nearly cancel can be off by a larger one. A member with unlike atoms of an element gives the sort that its note names. Unless the quantity names an element, that atom can be of another element from one member to the next, as the one that binds comes first. Outside metals each face has its own zero, its vacuum level, so a change of binding energy between faces includes that of their potentials, and spectra wouldn't show it as it stands. Members can differ in their site and coverage, and their own records have the known errors."], "members": [{"member": "bare NiSi(010), in the setting Pnma, whose b is the shortest axis", "note": "2p3/2 of S in CH3S, bonded to C, and to 2 Si of the surface; counted from free MeSH's S bonded to H and C; its sort is unchecked against measurements", "r²SCAN": -1.85, "RPBE": -2.06, "PBEsol": -1.87}, {"member": "bare RuAl(110)", "note": "2p3/2 of S in CH3S, bonded to C, and to 2 Ru of the surface; counted from free MeSH's S bonded to H and C; its sort is unchecked against measurements", "r²SCAN": -2.39, "RPBE": -2.5, "PBEsol": -2.27}], "agreement": {"margin": 0.1, "all methods": {"on_each_member's_sign": {"agree": 2, "disagree": 0}, "on_each_pair's_order": {"agree": 1, "disagree": 0}}, "RPBE against r²SCAN": {"on_each_member's_sign": {"agree": 2, "disagree": 0}, "on_each_pair's_order": {"agree": 1, "disagree": 0}, "mean_difference": -0.16, "mean_absolute_difference_as_percent_of_the_mean_size": 7.5, "mean_absolute_difference_in_changes_between_members_as_percent_of_their_mean_size": 18.5}, "PBEsol against r²SCAN": {"on_each_member's_sign": {"agree": 2, "disagree": 0}, "on_each_pair's_order": {"agree": 1, "disagree": 0}, "mean_difference": 0.05, "mean_absolute_difference_as_percent_of_the_mean_size": 3.3, "mean_absolute_difference_in_changes_between_members_as_percent_of_their_mean_size": 25.9}}}, {"quantity": "C 1s binding energy from the Fermi level, in eV", "methods_and_checks": ["Plane-wave PAW DFT in VASP 6.6.1, as the difference of total energies with and without a core hole, corrected on a surface for the hole's periodic images. Each functional takes the same structure, which r²SCAN+rVV10 in our DFT code relaxed, mostly from a learned potential's proposal. Each element's binding energies are tied to one measured line, so the functionals' agreement on their size shows little, and it's their changes between members that test them. The runs have a frozen core, and on our test molecules r²SCAN's 2p shifts of Al, Si, P and S were on average 6 to 7% larger than all-electron PySCF's, by up to 0.6 eV, and some metals' were off by as large a share or more. A small shift whose initial- and final-state parts nearly cancel can be off by a larger one. A member with unlike atoms of an element gives the sort that its note names. Unless the quantity names an element, that atom can be of another element from one member to the next, as the one that binds comes first. Outside metals each face has its own zero, its vacuum level, so a change of binding energy between faces includes that of their potentials, and spectra wouldn't show it as it stands. Members can differ in their site and coverage, and their own records have the known errors."], "members": [{"member": "bare NiSi(010), in the setting Pnma, whose b is the shortest axis", "note": "1s of C in CH3S, bonded to 3 H and S; its sort is unchecked against measurements", "r²SCAN": 284.94, "RPBE": 284.88, "PBEsol": 284.87}, {"member": "bare RuAl(110)", "note": "1s of C in CH3S, bonded to 3 H and S; its sort is unchecked against measurements", "r²SCAN": 284.43, "RPBE": 284.43, "PBEsol": 284.43}], "agreement": {"margin": 0.1, "all methods": {"on_each_member's_sign": {"agree": 2, "disagree": 0}, "on_each_pair's_order": {"agree": 1, "disagree": 0}}, "RPBE against r²SCAN": {"on_each_member's_sign": {"agree": 2, "disagree": 0}, "on_each_pair's_order": {"agree": 1, "disagree": 0}, "mean_difference": -0.03, "mean_absolute_difference_as_percent_of_the_mean_size": 0.0, "mean_absolute_difference_in_changes_between_members_as_percent_of_their_mean_size": 11.8}, "PBEsol against r²SCAN": {"on_each_member's_sign": {"agree": 2, "disagree": 0}, "on_each_pair's_order": {"agree": 1, "disagree": 0}, "mean_difference": -0.035, "mean_absolute_difference_as_percent_of_the_mean_size": 0.0, "mean_absolute_difference_in_changes_between_members_as_percent_of_their_mean_size": 13.7}}}, {"quantity": "shift from free MeSH's C bonded to 3 H and S, in eV", "methods_and_checks": ["Plane-wave PAW DFT in VASP 6.6.1, as the difference of total energies with and without a core hole, corrected on a surface for the hole's periodic images. Each functional takes the same structure, which r²SCAN+rVV10 in our DFT code relaxed, mostly from a learned potential's proposal. Each element's binding energies are tied to one measured line, so the functionals' agreement on their size shows little, and it's their changes between members that test them. The runs have a frozen core, and on our test molecules r²SCAN's 2p shifts of Al, Si, P and S were on average 6 to 7% larger than all-electron PySCF's, by up to 0.6 eV, and some metals' were off by as large a share or more. A small shift whose initial- and final-state parts nearly cancel can be off by a larger one. A member with unlike atoms of an element gives the sort that its note names. Unless the quantity names an element, that atom can be of another element from one member to the next, as the one that binds comes first. Outside metals each face has its own zero, its vacuum level, so a change of binding energy between faces includes that of their potentials, and spectra wouldn't show it as it stands. Members can differ in their site and coverage, and their own records have the known errors."], "members": [{"member": "bare NiSi(010), in the setting Pnma, whose b is the shortest axis", "note": "1s of C in CH3S, bonded to 3 H and S; counted from free MeSH's C bonded to 3 H and S; its sort is unchecked against measurements", "r²SCAN": -1.94, "RPBE": -2.12, "PBEsol": -2.01}, {"member": "bare RuAl(110)", "note": "1s of C in CH3S, bonded to 3 H and S; counted from free MeSH's C bonded to 3 H and S; its sort is unchecked against measurements", "r²SCAN": -2.43, "RPBE": -2.52, "PBEsol": -2.38}], "agreement": {"margin": 0.1, "all methods": {"on_each_member's_sign": {"agree": 2, "disagree": 0}, "on_each_pair's_order": {"agree": 1, "disagree": 0}}, "RPBE against r²SCAN": {"on_each_member's_sign": {"agree": 2, "disagree": 0}, "on_each_pair's_order": {"agree": 1, "disagree": 0}, "mean_difference": -0.135, "mean_absolute_difference_as_percent_of_the_mean_size": 6.2, "mean_absolute_difference_in_changes_between_members_as_percent_of_their_mean_size": 18.4}, "PBEsol against r²SCAN": {"on_each_member's_sign": {"agree": 2, "disagree": 0}, "on_each_pair's_order": {"agree": 1, "disagree": 0}, "mean_difference": -0.01, "mean_absolute_difference_as_percent_of_the_mean_size": 2.7, "mean_absolute_difference_in_changes_between_members_as_percent_of_their_mean_size": 24.5}}}, {"quantity": "shift from the substrate's own line, of a surface atom that the species has changed, in eV", "methods_and_checks": ["Plane-wave PAW DFT in VASP 6.6.1, as the difference of total energies with and without a core hole, corrected on a surface for the hole's periodic images. Each functional takes the same structure, which r²SCAN+rVV10 in our DFT code relaxed, mostly from a learned potential's proposal. Each element's binding energies are tied to one measured line, so the functionals' agreement on their size shows little, and it's their changes between members that test them. The runs have a frozen core, and on our test molecules r²SCAN's 2p shifts of Al, Si, P and S were on average 6 to 7% larger than all-electron PySCF's, by up to 0.6 eV, and some metals' were off by as large a share or more. A small shift whose initial- and final-state parts nearly cancel can be off by a larger one. A member with unlike atoms of an element gives the sort that its note names. Unless the quantity names an element, that atom can be of another element from one member to the next, as the one that binds comes first. Outside metals each face has its own zero, its vacuum level, so a change of binding energy between faces includes that of their potentials, and spectra wouldn't show it as it stands. Members can differ in their site and coverage, and their own records have the known errors."], "members": [{"member": "bare NiSi(010), in the setting Pnma, whose b is the shortest axis", "note": "2p3/2 of surface Si bonded to 4 Ni and Si, and to S of the species; its sort is unchecked against measurements", "r²SCAN": -0.01, "RPBE": -0.04, "PBEsol": -0.02}, {"member": "bare RuAl(110)", "note": "3d5/2 of surface Ru bonded to 6 Al and 4 Ru, and to S of the species; its sort is unchecked against measurements", "r²SCAN": 0.34, "RPBE": 0.3, "PBEsol": 0.3}], "agreement": {"margin": 0.1, "all methods": {"on_each_member's_sign": {"agree": 1, "disagree": 0, "too_close_to_tell": 1}, "on_each_pair's_order": {"agree": 1, "disagree": 0}}, "RPBE against r²SCAN": {"on_each_member's_sign": {"agree": 1, "disagree": 0, "too_close_to_tell": 1}, "on_each_pair's_order": {"agree": 1, "disagree": 0}, "mean_difference": -0.035, "mean_absolute_difference_as_percent_of_the_mean_size": 20.0, "mean_absolute_difference_in_changes_between_members_as_percent_of_their_mean_size": 2.9}, "PBEsol against r²SCAN": {"on_each_member's_sign": {"agree": 1, "disagree": 0, "too_close_to_tell": 1}, "on_each_pair's_order": {"agree": 1, "disagree": 0}, "mean_difference": -0.025, "mean_absolute_difference_as_percent_of_the_mean_size": 14.3, "mean_absolute_difference_in_changes_between_members_as_percent_of_their_mean_size": 8.6}}}]}